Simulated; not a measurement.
{"fragment": "SiH2OC(CH3)(CHC(CH3)(O))", "formula": "SiC5H9O2", "face": "IrSi(011)", "about": "Part of a network of reactions for the thermal atomic layer deposition of IrSi on itself. The slab was cut from the crystal at rev-vdW-DF2's lattice (a = 5.556, b = 3.295, c = 6.265 Å), and is 7.4 Å thick, with its lowest 50% of atoms held and Si outermost. In rev-vdW-DF2 it had the lowest surface energy, by only 1 to 3%, of 38 endings of 9 low-index faces that aren't polar, each in its smallest cell, at chemical potentials midway between those of the film's equilibria with its two neighbouring solids. In rev-vdW-DF2's tests of this slab with Cl, CO and an adatom, a finer k-mesh than the energies' moved an energy of adsorption by up to 0.03 eV (1.6%), and more held layers by 0.07 eV (4.1%), where the percentages are of those energies' mean size.", "method": "Plane-wave PAW DFT. rev-vdW-DF2 made the structures and vibrations, from starts that learned potentials proposed, and r²SCAN+rVV10, optB88-vdW and RPBE are single points on those structures. optB88-vdW is close kin to rev-vdW-DF2, so their agreement shows little, and RPBE has no dispersion, so it binds large fragments too weakly. A star marks what is adsorbed. Each fragment is alone in its cell on a clean face, where a film that grows is crowded and rough. Energies are electronic, with no zero-point energy unless they say so. The slab is Ir48Si48, with its lowest 48 atoms held, in a cell of 1.57 nm² by 25 Å, with a dipole correction. Its k-mesh is 2×2 shifted for structures and 2×2 shifted for energies, which are extrapolated from a Gaussian smearing of 0.2 eV. Each energy had a search for lower electronic states. rev-vdW-DF2's also tested for a magnet, and the other methods have spin only where it found one. Free molecules and solids were relaxed in rev-vdW-DF2 too, in cells and meshes of their own, and each method has one cutoff for them and the slab. Atoms count as bonded within 1.22 times the sum of their covalent radii plus 0.1 Å, and hollows of different stacking aren't told apart. Wavenumbers are with the slab held still, so by the reduced mass the stretch of a bond to one of its atoms is too low, by up to about half where that atom is much the lighter.", "search": "The learned potential PET-MAD relaxed 64 starts, which were made by docking it at random sites. It then tried 32 changes to the lowest. Another learned potential relaxed 96 more starts. DFT relaxed 3 of the proposed structures.", "known_errors": ["Against 9 binding energies of H, O and small molecules on Ru, Rh and Ir, derived from measurements, the mean absolute error was 0.33 eV (29% of the mean size) in rev-vdW-DF2, 0.49 (43%) in r²SCAN+rVV10, 0.33 (29%) in optB88-vdW and 0.29 (25%) in RPBE. In rev-vdW-DF2, all of them were too strong. RPBE's error is mostly that of NH₃ and two alkanes, which it binds too weakly or not at all. In rev-vdW-DF2, 7 differences between them of over 0.2 eV (0.61 on average) were 25% off, and 100% had the right sign. So rev-vdW-DF2 missed our pass mark (0.2 eV and 25%, with differences under 50% off and 85% right in sign). Trends between faces are barely tested. No measured case had a halogen, a precursor or a large ligand, or was on Mo or a compound.", "A random 75 early fragments were searched again, about three times as hard and from another seed. In rev-vdW-DF2 that found a state over 0.1 eV lower (3% of a mean formation energy) in 6 of them, by at most 0.8 eV. The larger ones among them had had about 50 to 65 starts on PET-MAD, where later ones have 112."], "first_starts_that_became_something_else_on_PET-MAD": {"SiHOC(CH3)(CHC(CH3)(O))* + H*": 9, "acac* + SiH2*": 2, "cyclo[C(CH3)CHC(CH3)OSiHO]* + H*": 2, "CH3CCHC(CH3)O* + SiH2O*": 1, "others": 1}, "formation_energy_eV": {"reaction": "5 CH4(g) + 2 H2O(g) + SiH4(g) → SiH2OC(CH3)(CHC(CH3)(O))* + 9.5 H2(g)", "rev-vdW-DF2": 1.58, "r²SCAN+rVV10": 1.74, "optB88-vdW": 1.54, "RPBE": 4.29, "range": "2.75 eV, 120% of their mean size (0.20 eV without RPBE)", "signs": "agree"}, "in_rev-vdW-DF2": {"bonded": "O to 1 Si; C to 1 Si; Si to 2 Ir; H to 1 Ir", "bonds_to_the_slab_Å": {"O6–Si(s)": [1.69], "C9–Si(s)": [1.96], "Si15–Ir(s)": [2.34, 2.49], "H17–Ir(s)": [1.7]}, "own_bonds_Å": {"C1–C5": 1.49, "C5–O6": 1.39, "C5–C7": 1.36, "C7–C9": 1.51, "C9–C10": 1.52, "C9–O14": 1.44, "O14–Si15": 1.65, "Si15–H16": 1.49, "Si15–H17": 1.85}, "bader_charge_e": -0.74, "bader_charges_e": {"C1": 0.03, "C5": 0.48, "O6": -1.35, "C7": -0.04, "C9": -0.09, "C10": 0.03, "O14": -1.32, "Si15": 2.33}, "work_function_eV": {"clean": 4.95, "with_it": 4.82}, "d_band_centre_of_the_bonded_atoms_when_clean_eV": -2.11, "largest_move_of_a_slab_atom_Å": 0.32, "poses_and_their_eV_above_it_on_the_structures_mesh": [["O to 1 Si; C to 1 Si; Si to 2 Ir; H to 1 Ir", 0.0], ["O to 1 Si; C to 1 Si; Si to 2 Ir; H to 1 Ir", 0.13]], "structure_Å": "C1 0.00 0.00 2.79; H2 -0.99 -0.33 3.14; H3 -0.13 0.74 1.99; H4 0.53 0.51 3.62; C5 0.83 -1.14 2.31; O6 2.06 -0.73 1.83; C7 0.43 -2.44 2.39; H8 -0.59 -2.58 2.77; C9 1.17 -3.72 2.11; C10 0.60 -4.87 2.94; H11 1.13 -5.81 2.69; H12 -0.47 -5.01 2.73; H13 0.73 -4.66 4.01; O14 2.57 -3.60 2.43; Si15 3.74 -3.26 1.31; H16 4.71 -2.43 2.06; H17 4.45 -4.97 1.33; Si(s) 2.25 -0.63 0.15; Si(s) 0.96 -4.00 0.18; Ir(s) 2.91 -2.83 -0.84; Ir(s) 4.96 -4.73 -0.28"}, "doubts": ["Some of these results are doubtful; see the notes after them."], "notes_on_the_results": {"doubts": ["In DFT 1 of its 3 starts didn't stay whole, and the lowest of those became SiHOC(CH3)(CHC(CH3)(O))* + H*, so this minimum may be a high and short-lived one, whose energy is no guide to how strongly the face binds it."]}, "run_times": ["a search for a fragment's poses with the learned potential PET-MAD (113 atoms): 394 s on 16 vCPUs (AMD EPYC).", "relaxations with a learned potential, and not DFT (113 atoms): 21 s on one shared H100.", "rev-vdW-DF2 relaxation of a slab, 4 runs (96 to 113 atoms): 55 to 874 s each on 16 vCPUs (AMD EPYC, Intel Xeon).", "rev-vdW-DF2 single point on a slab, with a search for lower electronic states, 3 runs (96 to 113 atoms): 29 to 416 s each on 16 vCPUs (AMD EPYC, Intel Xeon).", "r²SCAN+rVV10 single point on a slab, with a search for lower electronic states, 2 runs (96 to 113 atoms): 116 to 192 s each on 16 vCPUs (AMD EPYC).", "optB88-vdW single point on a slab, with a search for lower electronic states, 2 runs (96 to 113 atoms): 31 to 95 s each on 16 vCPUs (AMD EPYC, Intel Xeon).", "RPBE single point on a slab, with a search for lower electronic states, 2 runs (96 to 113 atoms): 21 to 45 s each on 16 vCPUs (AMD EPYC, Intel Xeon).", "rev-vdW-DF2 force constants of an adsorbate by finite differences in the DFT code, 3 runs (113 atoms): 886 to 1,251 s each on 16 vCPUs (AMD EPYC, Intel Xeon)."]}